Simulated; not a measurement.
{"film": "amorphous Sc₂O₃", "guest": "Mo", "method": "Plane-wave PAW DFT in our DFT code, at Γ, in fixed periodic cells with one added atom of the guest. Many starts were proposed by a learned potential, and r²SCAN found every structure here, with a cutoff of 330 eV, coarse grids and a held total spin. Energies are single points at those structures, with a free spin and the program's search for lower electronic states, in r²SCAN, r²SCAN+rVV10 and PBEsol at 570 eV, and in HSE06 and DD-PBE0 at 510 eV. (The cutoffs are smooth, and the program's warnings quote their upper ends, 10% higher.) Another method may prefer another site, spin or path than r²SCAN's. DD-PBE0 is PBE0 with 1/ε∞ of exact exchange, here 0.23. A full shell with a wide gap was tested for a magnetic state only in r²SCAN. There is no spin–orbit coupling, and no thermal or zero-point term. A cell's highest filled and lowest empty Kohn–Sham levels are given where they lie at the guest, shifted for its images, which can put them outside the gap.", "cells": "The film is modelled by 6 periodic cells, with no surface, which were chosen from 11 for a low energy and a wide gap. First the learned potential PET-MAD-S 1.6 quenched them from the melt at a median rate of about 300 K/ps, with springs to keep hot anions from pairing. r²SCAN, in an earlier build of our DFT code, then aged each by keeping whichever of over 100 local disturbances lowered it, and r²SCAN+rVV10 relaxed it to zero stress. This record uses 2 of them.", "check_against_measurements": "We found no measured energy of solution or charge level to check these against. Ten ions' bonds in silica, two silicate glasses and As₂Se₃ were a mean of 3.7% from those in X-ray absorption, and mostly too long, which missed our mark of 3%. The measured ions have compensating charges nearby, which these lack, and six are in a glass of another composition.", "known_errors": "Cells scatter by a median 0.14 eV, and in 10 trials another seed's first search moved the stablest energy by a mean of 0.15 eV (each about 6% of a typical one), and at worst by 0.65 eV. In cells four times as large, 9 energies at charge +1 moved by a mean of 0.02 eV (about 1%), 16 at +2 by 0.10 eV (2%), and 10 at higher charges by 0.25 eV (5%), and at worst by 0.53 eV. About a tenth of charged sites have a potential that is centred away from the guest, and can be further off. VASP's r²SCAN, at the same structures, differed from 21 energies of solution by a mean of 0.04 eV (1.5%). A search twice as hard found a site over 0.1 eV lower for 16 of 81 charges, and ended that much higher for 3. Real films have rarer and deeper sites, and other defects, than a few small cells do, and their density may differ.", "film_alone": {"atoms_in_a_cell": {"O": 63, "Sc": 42}, "density_g_per_cm3": 3.88, "r²SCAN_permittivity_at_Γ_as_a_median_of_three_cells": {"static": 20.17, "optical": 4.29}, "gap_at_Γ_eV": {"r²SCAN": 4.35, "r²SCAN+rVV10": 4.34, "PBEsol": 3.83, "HSE06": 5.58, "DD-PBE0": 6.14}}, "definitions": "An energy of solution is that of moving one atom from its own crystal (bcc Mo, relaxed in each semilocal method on a dense mesh), or from the vacuum, to the lowest site found in a cell. Any electrons go to or from the middle of that method's gap. A real contact sets another Fermi level, and each eV higher adds the charge × 1 eV, so a negative energy needn't mean that the metal dissolves. A charge is the whole cell's, and needn't be the guest's oxidation state. Its images are corrected by Kumagai and Oba's scheme. Charges from 0 to +6 were tried. A learned potential relaxed over 100 starts in a cell, in its voids and its bonds, and at each charge r²SCAN relaxed the lowest few and some others. In cell 2 r²SCAN also started from low sites found there for Ru and Ni. The guest replaces no atom, so a slow reaction with the film could end lower. A charge has values only if r²SCAN leaves no loose electron, hole or spin in the film in at least half of the cells, though the film's own bonds may take up or give a pair of electrons. A level under 0 or over the gap lies in a band. Two of the film's atoms count as bonded up to 0.33 Å over their covalent radii's sum, unless both are Si, Ge, B or P and they share two or more N, O or C neighbours. A bond is listed as broken or made only if their distance also changes by over 0.5 Å, and a metal's contacts with metals, Si or Ge aren't listed.", "references'_moments_μB": {"the_free_atom": 6.0}, "methods_agree_on": {"the_sign_from_its_crystal": true, "the_sign_from_the_free_atom": true}, "doubts": ["Some of these results are doubtful; see the notes after them."], "notes_on_the_results": {"doubts": ["At charge +1 in cell 1, in r²SCAN, r²SCAN+rVV10, PBEsol, HSE06 and DD-PBE0, an electron lies in the film, away from the guest.", "At charge +1 in cell 1, the program questions the state or energy in HSE06 and DD-PBE0 (gap_may_close).", "At charge +2 in cell 2, in r²SCAN, r²SCAN+rVV10, PBEsol, HSE06 and DD-PBE0, an electron lies in the film, away from the guest.", "At charge +2, the cells' sites rank quite differently in PBEsol than in r²SCAN, so the mean there is probably too high, and its levels unsure."]}, "run_times": ["the guest's starting places, by geometry alone, 2 runs: 7 s each on 4 vCPUs (Intel Xeon).", "relaxations with a learned potential, and not DFT, 28 runs (106 atoms): 4 to 26 s each on one shared H100.", "relaxations at each charge, in r²SCAN at the searches' cutoff, in our DFT code, 2 runs (106 atoms): 289 to 319 s each on one H100.", "relaxations at each charge, in r²SCAN at the searches' cutoff, in our DFT code, 9 runs (106 atoms): 245 to 2,376 s each on 4 vCPUs (AMD EPYC, AMD EPYC 9755).", "single points in r²SCAN, then r²SCAN+rVV10, then PBEsol, with the search for lower states, in our DFT code, 16 runs (105 to 106 atoms): 90 to 513 s each on 8 vCPUs (AMD EPYC, AMD EPYC 9755, Intel Xeon, Intel Xeon 6975P-C).", "single points in HSE06, then DD-PBE0, with the search for lower states, in our DFT code, 2 runs (105 atoms): 17 to 23 s each on one H200.", "relaxations of the film with the guest taken out, in r²SCAN at the searches' cutoff, in our DFT code, 2 runs (105 atoms): 635 to 687 s each on 4 vCPUs (AMD EPYC).", "single points in r²SCAN, with the search for lower states, in our DFT code, 3 runs (105 atoms): 65 to 558 s each on 8 vCPUs (AMD EPYC 9755, Intel Xeon 6975P-C).", "single points in HSE06, then DD-PBE0, with the search for lower states, in our DFT code, 14 runs (106 atoms): 19 to 58 s each on one H100.", "the free atom in r²SCAN, in our DFT code (1 atoms): 24 s on 8 vCPUs (AMD EPYC).", "the free atom in r²SCAN+rVV10, in our DFT code (1 atoms): 32 s on 8 vCPUs (AMD EPYC).", "the free atom in PBEsol, in our DFT code (1 atoms): 15 s on 8 vCPUs (AMD EPYC).", "the free atom in HSE06, in our DFT code (1 atoms): 23 s on 8 vCPUs (AMD EPYC).", "the free atom in DD-PBE0, in our DFT code (1 atoms): 25 s on 8 vCPUs (AMD EPYC).", "the guest's own crystal, relaxed in r²SCAN, in our DFT code (1 atoms): 11 s on 8 vCPUs (AMD EPYC).", "the guest's own crystal, relaxed in r²SCAN+rVV10, in our DFT code (1 atoms): 14 s on 8 vCPUs (AMD EPYC).", "the guest's own crystal, relaxed in PBEsol, in our DFT code (1 atoms): 8 s on 8 vCPUs (AMD EPYC)."]}